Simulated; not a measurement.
{"formula": "Hf2ZrCo", "space_group": "P4/mmm", "property": "optical response and colour of a metal", "method": {"name": "r²SCAN", "program": "dft", "known_error": "In our tests on 21 metals, its reflectance near 633 nm missed the measured one by 4 percentage points in the median, but by 19 to 28 in copper, TiN and AuAl₂, and in an earlier test by 38 in VN."}, "notes": ["The spectrum is that of independent particles, without local fields or spin–orbit coupling. The free electrons' damping isn't calculated, but taken as 0.1 eV. The transitions between bands are smeared by 0.1 eV, and their lifetimes, which would smooth peaks and dips, are left out.", "A reflectance is a flat surface's at normal incidence, and the colour is that of its mirror reflection in daylight. They and ε are means over polarisations. The film is free-standing and has that mean ε, and the sunlight is AM1.5G. The sphere is far smaller than the wavelength, and a value for a range is a mean over photon energy.", "These are the figures of the magnetic order that is given, and can change much with that order. The plasma energy and colour can be far off if the moments are false.", "The lowest plasmon is taken as the first energy at which ε₁ rises through zero with an ε₂ under 2, or under 5 if that zero is sharp. The strongest peak of energy loss can lie far higher. Over 8 eV ε₁ often grazes zero, so the plasmon can be many eV wide, and another zero could have counted. Its energy hasn't been tested against measurement.", "The remaining notes are on the crystal's structure and ground state.", "r²SCAN puts the magnetic metals Cr, Fe and Co too low in energy beside many of their compounds, so one that has been made can seem unstable, most of all where that element is among its competing phases.", "r²SCAN can give a metal moments that are too large, or that the real one lacks, and can choose the wrong order."], "values": {"unscreened_plasma_energy_of_free_electrons_eV": 4.27, "least_unscreened_plasma_energy_over_polarisations_eV": 3.84, "polarisation_of_plasmon_and_onset": "across c", "lowest_plasmon_eV": 9.38, "interband_onset_eV": null, "reflectance_percent": {"450 nm": 50, "550 nm": 54, "633 nm": 56, "650 nm": 56}, "permittivity_at_633_nm": {"ε1": -1.4, "ε2": 21}, "interband_ε2": {"0.5 eV": 56, "0.75 eV": 55, "1 eV": 38, "1.25 eV": 34, "1.5 eV": 26, "2 eV": 21, "3 eV": 15, "5 eV": 9.7}, "plasmonic_quality_−ε1/ε2_at_633_nm": 0.06, "colour_CIELAB": {"L*": 78, "a*": 0, "b*": 4, "C*": 4}, "sunlight_absorbed_by_an_opaque_piece_percent": 41, "daylight_through_a_10_nm_film_percent": 23, "width_of_hyperbolic_range_eV": 0.0, "absorption_of_a_small_sphere_in_water_um2_per_um3": {"400 to 700 nm": 14, "700 to 1350 nm": 5.0}, "mean_interband_ε2_from_800_to_2500_nm": 42}, "structure": {"cell": {"a": 3.189, "c": 7.558}, "sites": [["Hf", "2g", 0, 0, 0.2904], ["Zr", "1c", 0.5, 0.5, 0], ["Co", "1d", 0.5, 0.5, 0.5]], "relaxed_in": "r²SCAN", "starting_structure": "a calculated one from the Alexandria database"}, "ground_state": {"method": "r²SCAN", "program": "dft", "energy_above_hull_meV_per_atom": 54, "magnetic_order": "ferromagnetic"}, "notes_on_the_results": {"notes": ["The free electrons' plasma energy is 4.27 eV (4.5 across c and 3.8 along c). The plasmon is given for light polarised across c, where the crystal conducts best. That polarisation's ε₁ first rises through zero at 1.74 eV, but with an ε₂ of 21 that is too damped to count as a plasmon. The lowest zero that is sharp, or has little loss, is the plasmon at 9.38 eV.", "For light polarised across c, the ε₂ of the transitions between bands is already over 1 at 0.3 eV, the lowest energy that is looked at, so no onset is given. A clear window, in which it stays under 1 just above the plasmon, is looked for only where the plasmon lies under 5 eV.", "At 633 nm, by axis, ε is 1.3 + 20i across c and −6.7 + 24i along c. Depending on the polarisation, it reflects 53% across c and 62% along c, a contrast of 9 points.", "The absorption of a small sphere of it in water has no strong, clear peak between 0.5 and 5 eV, but rises to 55 μm² per μm³ by 5 eV. The sphere's plasmon needs ε₁ near −3.5 and a small ε₂.", "From 1.74 eV to 2.37 eV, ε₁ is negative for one polarisation and positive for another, and that is the widest of several such stretches. But to count as hyperbolic it has to be larger in size than ε₂ in both, and no such range is 0.05 eV wide. Within that stretch it comes nearest at 2.12 eV, where ε is 1.8 + 20i across c and −5.9 + 19i along c."]}, "run_times": {"this_property": ["r²SCAN single point with independent-particle optics (4 atoms, 3,600 k-points, 1,800-point k-mesh for the optics, 85 bands, k·p interpolation between the k-points, spin-polarised): 65 s on 16 vCPUs (Intel Xeon)."]}}